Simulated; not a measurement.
{"series": "XPS lines: La in place of the oxide's cation at the interface, for monoclinic HfO₂ between electrodes, by the electrode", "what_changes": "the electrode. The atom with the hole differs too, as each member says", "about": "These values are gathered from the members' own records, and the series may have further members that aren't given here. A pair of members is compared in the methods that have both. The methods disagree on it if two put it in opposite orders, each by more than any stated margin, and it's otherwise too close to tell if one is within that margin. Signs are counted likewise. A percentage is null where the mean size is within the margin. Agreement between methods doesn't show that they're right.", "quantities": [{"quantity": "the change that the defect makes in an atom's Hf 4f binding energy, in eV", "methods_and_checks": ["XPS binding energies by ΔSCF in VASP 6.6.1, with plane waves to 420 eV and PAW potentials, in the meta-GGA r²SCAN, the meta-GGA LAK and the GGA PBEsol, each self-consistent. A binding energy is the total energy with one core electron taken from one atom, less the ground state's, with the atoms held. The valence electrons relax about the hole. The hole is spherical and has no spin, and the other core electrons are frozen, so there are no multiplets, spin–orbit splittings, satellites or widths. The structures were relaxed beforehand in our DFT code's r²SCAN. The runs have the one k-point (¼, ¼, 0), 0.2 eV of Gaussian smearing and no spin. The electron goes to the Fermi level, so the cell stays neutral. The hole's periodic images are removed by this study's own model of a Gaussian charge between grounded plates, with the oxide's calculated optical permittivity. The metal's electrons screen the hole, partly on its own atom, whose gain is counted in the bands within about 1 eV of the Fermi level. Holes are made only in the metal and within about 5.5 Å of it, since in so small a cell a further one and its images can pull the oxide's conduction band down to the Fermi level. The defect has the lowest form that a search found near its site, from starts that were built by rule or proposed by learned potentials. It's named as it was built, and its bonds show what it became. Only a few of the added and near atoms have a hole. Most near ones were picked for a bond to an added atom or for the largest change of their potential in our DFT code, so they aren't typical. The Fermi level sets its charge. Its own images are removed by that model too, with the static permittivity and a charge that is fitted to the far atoms' levels. Each binding energy is calculated as a difference from the same line in a gas. A shift uses no measured value. Against measurements, this study's HSE06 values (r²SCAN's at metals) were off on average by 0.32 eV (28.4%) in 55 shifts of atoms at interfaces or defects (with the right sign in 50 of the 51 of 0.3 eV or more), 0.33 eV (12.1%) in 16 shifts between layers (with the right sign in 16 of the 16 of 0.3 eV or more) and 0.42 eV (42% of a typical shift of 1 eV) in 38 lines counted from another element's or from a metal's Fermi level. Our marks are 25% with nine right signs in ten for each of the first two groups, and 0.5 eV for the third. By those, the first misses. Without GeO₂'s values, whose miss led us to change Ge's PAW file, the first group was 0.29 eV (26.6%) off, and the first misses. 49 more measured values have no calculated one. A measured peak's assignment to a bonding is itself often inferred, and some were measured on another shell, as Ga's and Ge's 3d. As a test of the frozen core, HSE06's shifts between gas molecules were set against all-electron ΔSCF in PySCF: Hf 4f was, on average over 3 shifts, 0.29 eV (21%) too large. Each value is one atom's, in one small model, and atoms of one bonding differ by a few tenths of an eV in a glass. The core is frozen but for the hole."], "members": [{"member": "TiN(001) with 3.7 more O per nm², on the oxide's (010) face: La in place of Hf (built at Hf131), 2.8 Å into the monoclinic HfO₂(010) from the electrode's outer plane at interface 1: Hf135, 3.4 Å from the defect's centre, with bonds to six O", "note": "In LAK the hole on Hf135 in the clean stack takes much of an electron from the metal, so its line is a well-screened state's, up to about 1 eV under the poorly screened one.", "r²SCAN": -0.32, "LAK": -0.32, "PBEsol": -0.33}, {"member": "TiN(001) with 7.5 more O per nm², on the oxide's (010) face: La in place of Hf (built at Hf130), 3.0 Å into the monoclinic HfO₂(010) from the electrode's outer plane at interface 1: Hf135, 3.4 Å from the defect's centre, with bonds to seven O", "note": "With the defect, 24 bonds beyond the defect's own atoms have formed or broken, so the changes include a rearrangement of the stack.", "r²SCAN": -0.71, "LAK": -0.7, "PBEsol": -0.7}], "agreement": {"margin": 0.1, "all methods": {"on_each_member's_sign": {"agree": 2, "disagree": 0}, "on_each_pair's_order": {"agree": 1, "disagree": 0}}, "LAK against r²SCAN": {"on_each_member's_sign": {"agree": 2, "disagree": 0}, "on_each_pair's_order": {"agree": 1, "disagree": 0}, "mean_difference": 0.005, "mean_absolute_difference_as_percent_of_the_mean_size": 1.0, "mean_absolute_difference_in_changes_between_members_as_percent_of_their_mean_size": 2.6}, "PBEsol against r²SCAN": {"on_each_member's_sign": {"agree": 2, "disagree": 0}, "on_each_pair's_order": {"agree": 1, "disagree": 0}, "mean_difference": 0.0, "mean_absolute_difference_as_percent_of_the_mean_size": 1.9, "mean_absolute_difference_in_changes_between_members_as_percent_of_their_mean_size": 5.1}}}, {"quantity": "the change that the defect makes in an atom's N 1s binding energy, in eV", "methods_and_checks": ["XPS binding energies by ΔSCF in VASP 6.6.1, with plane waves to 420 eV and PAW potentials, in the meta-GGA r²SCAN, the meta-GGA LAK and the GGA PBEsol, each self-consistent. A binding energy is the total energy with one core electron taken from one atom, less the ground state's, with the atoms held. The valence electrons relax about the hole. The hole is spherical and has no spin, and the other core electrons are frozen, so there are no multiplets, spin–orbit splittings, satellites or widths. The structures were relaxed beforehand in our DFT code's r²SCAN. The runs have the one k-point (¼, ¼, 0), 0.2 eV of Gaussian smearing and no spin. The electron goes to the Fermi level, so the cell stays neutral. The hole's periodic images are removed by this study's own model of a Gaussian charge between grounded plates, with the oxide's calculated optical permittivity. The metal's electrons screen the hole, partly on its own atom, whose gain is counted in the bands within about 1 eV of the Fermi level. Holes are made only in the metal and within about 5.5 Å of it, since in so small a cell a further one and its images can pull the oxide's conduction band down to the Fermi level. The defect has the lowest form that a search found near its site, from starts that were built by rule or proposed by learned potentials. It's named as it was built, and its bonds show what it became. Only a few of the added and near atoms have a hole. Most near ones were picked for a bond to an added atom or for the largest change of their potential in our DFT code, so they aren't typical. The Fermi level sets its charge. Its own images are removed by that model too, with the static permittivity and a charge that is fitted to the far atoms' levels. Each binding energy is calculated as a difference from the same line in a gas, and put on an absolute scale by the measured N 1s at 405.56 eV in NH₃ (as given in Huang, J. Chem. Theory Comput., 20, 7990, 2024). A shift uses no measured value. Against measurements, this study's HSE06 values (r²SCAN's at metals) were off on average by 0.32 eV (28.4%) in 55 shifts of atoms at interfaces or defects (with the right sign in 50 of the 51 of 0.3 eV or more), 0.33 eV (12.1%) in 16 shifts between layers (with the right sign in 16 of the 16 of 0.3 eV or more) and 0.42 eV (42% of a typical shift of 1 eV) in 38 lines counted from another element's or from a metal's Fermi level. Our marks are 25% with nine right signs in ten for each of the first two groups, and 0.5 eV for the third. By those, the first misses. Without GeO₂'s values, whose miss led us to change Ge's PAW file, the first group was 0.29 eV (26.6%) off, and the first misses. 49 more measured values have no calculated one. A measured peak's assignment to a bonding is itself often inferred, and some were measured on another shell, as Ga's and Ge's 3d. As a test of the frozen core, HSE06's shifts between gas molecules were set against all-electron ΔSCF in PySCF: N 1s was, on average over 5 shifts, 0.07 eV (2%) off. Each value is one atom's, in one small model, and atoms of one bonding differ by a few tenths of an eV in a glass. The core is frozen but for the hole."], "members": [{"member": "TiN(001) with 3.7 more O per nm², on the oxide's (010) face: La in place of Hf (built at Hf131), 2.8 Å into the monoclinic HfO₂(010) from the electrode's outer plane at interface 1: N98, bonded to the added La, with bonds to five Ti and one La", "r²SCAN": 0.12, "LAK": 0.12, "PBEsol": 0.13}, {"member": "TiN(001), on the oxide's (010) face: La in place of Hf (built at Hf136), 2.8 Å into the monoclinic HfO₂(010) from the electrode's outer plane at interface 1: N102, bonded to the added La, with bonds to five Ti and one La", "r²SCAN": -0.02, "LAK": -0.03, "PBEsol": -0.01}], "agreement": {"margin": 0.1, "all methods": {"on_each_member's_sign": {"agree": 1, "disagree": 0, "too_close_to_tell": 1}, "on_each_pair's_order": {"agree": 1, "disagree": 0}}, "LAK against r²SCAN": {"on_each_member's_sign": {"agree": 1, "disagree": 0, "too_close_to_tell": 1}, "on_each_pair's_order": {"agree": 1, "disagree": 0}, "mean_difference": -0.005, "mean_absolute_difference_as_percent_of_the_mean_size": null, "mean_absolute_difference_in_changes_between_members_as_percent_of_their_mean_size": 7.1}, "PBEsol against r²SCAN": {"on_each_member's_sign": {"agree": 1, "disagree": 0, "too_close_to_tell": 1}, "on_each_pair's_order": {"agree": 1, "disagree": 0}, "mean_difference": 0.01, "mean_absolute_difference_as_percent_of_the_mean_size": null, "mean_absolute_difference_in_changes_between_members_as_percent_of_their_mean_size": 0.0}}}, {"quantity": "the change that the defect makes in an atom's O 1s binding energy, in eV", "methods_and_checks": ["XPS binding energies by ΔSCF in VASP 6.6.1, with plane waves to 420 eV and PAW potentials, in the meta-GGA r²SCAN, the meta-GGA LAK and the GGA PBEsol, each self-consistent. A binding energy is the total energy with one core electron taken from one atom, less the ground state's, with the atoms held. The valence electrons relax about the hole. The hole is spherical and has no spin, and the other core electrons are frozen, so there are no multiplets, spin–orbit splittings, satellites or widths. The structures were relaxed beforehand in our DFT code's r²SCAN. The runs have the one k-point (¼, ¼, 0), 0.2 eV of Gaussian smearing and no spin. The electron goes to the Fermi level, so the cell stays neutral. The hole's periodic images are removed by this study's own model of a Gaussian charge between grounded plates, with the oxide's calculated optical permittivity. The metal's electrons screen the hole, partly on its own atom, whose gain is counted in the bands within about 1 eV of the Fermi level. Holes are made only in the metal and within about 5.5 Å of it, since in so small a cell a further one and its images can pull the oxide's conduction band down to the Fermi level. The defect has the lowest form that a search found near its site, from starts that were built by rule or proposed by learned potentials. It's named as it was built, and its bonds show what it became. Only a few of the added and near atoms have a hole. Most near ones were picked for a bond to an added atom or for the largest change of their potential in our DFT code, so they aren't typical. The Fermi level sets its charge. Its own images are removed by that model too, with the static permittivity and a charge that is fitted to the far atoms' levels. Each binding energy is calculated as a difference from the same line in a gas, and put on an absolute scale by the measured O 1s at 539.9 eV in H₂O (as given in Huang, J. Chem. Theory Comput., 20, 7990, 2024). A shift uses no measured value. Against measurements, this study's HSE06 values (r²SCAN's at metals) were off on average by 0.32 eV (28.4%) in 55 shifts of atoms at interfaces or defects (with the right sign in 50 of the 51 of 0.3 eV or more), 0.33 eV (12.1%) in 16 shifts between layers (with the right sign in 16 of the 16 of 0.3 eV or more) and 0.42 eV (42% of a typical shift of 1 eV) in 38 lines counted from another element's or from a metal's Fermi level. Our marks are 25% with nine right signs in ten for each of the first two groups, and 0.5 eV for the third. By those, the first misses. Without GeO₂'s values, whose miss led us to change Ge's PAW file, the first group was 0.29 eV (26.6%) off, and the first misses. 49 more measured values have no calculated one. A measured peak's assignment to a bonding is itself often inferred, and some were measured on another shell, as Ga's and Ge's 3d. Of the shifts in the first two groups, O's 12 were 0.50 eV (32.1%) off. As a test of the frozen core, HSE06's shifts between gas molecules were set against all-electron ΔSCF in PySCF: O 1s was, on average over 15 shifts, 0.02 eV (1%) off. Each value is one atom's, in one small model, and atoms of one bonding differ by a few tenths of an eV in a glass. The core is frozen but for the hole."], "members": [{"member": "TiN(001) with 3.7 more O per nm², on the oxide's (010) face: La in place of Hf (built at Hf131), 2.8 Å into the monoclinic HfO₂(010) from the electrode's outer plane at interface 1: O139, bonded to the added La, with bonds to two Hf and one La", "r²SCAN": -0.5, "LAK": -0.51, "PBEsol": -0.46}, {"member": "TiN(001) with 7.5 more O per nm², on the oxide's (010) face: La in place of Hf (built at Hf130), 3.0 Å into the monoclinic HfO₂(010) from the electrode's outer plane at interface 1: O142, bonded to the added La, with bonds to three Hf and one La", "note": "With the defect, 24 bonds beyond the defect's own atoms have formed or broken, so the changes include a rearrangement of the stack.", "r²SCAN": -0.91, "LAK": -0.94, "PBEsol": -0.85}, {"member": "TiN(001), on the oxide's (010) face: La in place of Hf (built at Hf136), 2.8 Å into the monoclinic HfO₂(010) from the electrode's outer plane at interface 1: O128, bonded to the added La, with bonds to one Hf, one La and one Ti", "r²SCAN": -0.7, "LAK": -0.71, "PBEsol": -0.65}, {"member": "TiN(001), on the oxide's (010) face: La in place of Hf (built at Hf136), 2.8 Å into the monoclinic HfO₂(010) from the electrode's outer plane at interface 1: O141, bonded to the added La, with bonds to three Hf and one La", "r²SCAN": -0.38, "LAK": -0.4, "PBEsol": -0.34}, {"member": "Ti₃AlC(001), on the oxide's (001) face: La in place of Hf (built at Hf114), 2.8 Å into the monoclinic HfO₂(001) from the electrode's outer plane at interface 1: O123, bonded to the added La, with bonds to three Hf and one La", "r²SCAN": -0.29, "LAK": -0.29, "PBEsol": -0.28}, {"member": "Ti₃AlC(001), on the oxide's (001) face: La in place of Hf (built at Hf114), 2.8 Å into the monoclinic HfO₂(001) from the electrode's outer plane at interface 1: O134, bonded to the added La, with bonds to two Hf and one La", "r²SCAN": -0.34, "LAK": -0.35, "PBEsol": -0.34}, {"member": "W(110) with 5.6 more O per nm², on the oxide's (010) face: La in place of Hf (built at Hf85), 2.7 Å into the monoclinic HfO₂(010) from the electrode's outer plane at interface 1: O81, bonded to the added La, with bonds to two W, one Hf and one La", "note": "With the defect, O82 lies 1.6 Å from its own site in the clean stack; 9 bonds beyond the defect's own atoms have formed or broken, so the changes include a rearrangement of the stack.", "r²SCAN": -0.59, "LAK": -0.58, "PBEsol": -0.6}, {"member": "W(110) with 5.6 more O per nm², on the oxide's (010) face: La in place of Hf (built at Hf85), 2.7 Å into the monoclinic HfO₂(010) from the electrode's outer plane at interface 1: O82, 3.2 Å from the defect's centre, with bonds to three W", "note": "With the defect, O82 lies 1.6 Å from its own site in the clean stack; 9 bonds beyond the defect's own atoms have formed or broken, so the changes include a rearrangement of the stack.", "r²SCAN": 0.2, "LAK": 0.22, "PBEsol": 0.24}], "agreement": {"margin": 0.1, "all methods": {"on_each_member's_sign": {"agree": 8, "disagree": 0}, "on_each_pair's_order": {"agree": 23, "disagree": 0, "too_close_to_tell": 5}}, "LAK against r²SCAN": {"on_each_member's_sign": {"agree": 8, "disagree": 0}, "on_each_pair's_order": {"agree": 24, "disagree": 0, "too_close_to_tell": 4}, "mean_difference": -0.00625, "mean_absolute_difference_as_percent_of_the_mean_size": 2.8, "mean_absolute_difference_in_changes_between_members_as_percent_of_their_mean_size": 5.0}, "PBEsol against r²SCAN": {"on_each_member's_sign": {"agree": 8, "disagree": 0}, "on_each_pair's_order": {"agree": 23, "disagree": 0, "too_close_to_tell": 5}, "mean_difference": 0.0287, "mean_absolute_difference_as_percent_of_the_mean_size": 6.4, "mean_absolute_difference_in_changes_between_members_as_percent_of_their_mean_size": 7.8}}}]}